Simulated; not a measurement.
{"formula": "La2ZnTi2O8", "space_group": "P-4m2", "property": "second-order optical susceptibility", "method": {"name": "r²SCAN perturbation theory to third order, for the electrons at low frequency with the ions held", "program": "The DFT code, with our own scripts for the figures over directions", "known_error": "In our tests on 17 crystals with gaps over 1.5 eV in r²SCAN, a main entry was typically 15% from the one measured with infrared light and at worst 3 times it, in NaNO₂, and small entries were far rougher."}, "notes": ["The response has local fields but no excitons, and keeps r²SCAN's own gap, which is about 2.7 eV on its k-mesh, though a mesh can miss the band edges.", "d is half of χ⁽²⁾, in Voigt's notation with x, y and z along a, b and c. Symmetry, and Kleinman's at low frequency, gives the entries that aren't listed, and all change sign in the inverted crystal.", "A powder's d is Kurtz and Perry's root mean square over orientations, which ignores phase matching. The largest d is a size, without its sign.", "Miller's ratio is the powder's d over the cube of the mean linear susceptibility.", "r²SCAN can make the gap of an oxide of Zn far too narrow and the electrons' response too large, as in our tests it made ZnO's d₃₃ three times what Zu et al. (arXiv:2304.14532) measured.", "The remaining notes are on the crystal's structure and ground state.", "The gap in r²SCAN is typically 20 to 30% too narrow, by our tests."], "structure": {"cell": {"a": 3.69, "c": 12.695}, "sites": [["La", "2g", 0, 0.5, 0.3844], ["Zn", "1a", 0, 0, 0], ["Ti", "2g", 0, 0.5, 0.7942], ["O", "2e", 0, 0, 0.2454], ["O", "2f", 0.5, 0.5, 0.2502], ["O", "2g", 0, 0.5, 0.5741], ["O", "2g", 0, 0.5, 0.9353]], "relaxed_in": "r²SCAN", "starting_structure": "a calculated one from the Materials Project"}, "values": {"powder_d_pm_per_V": 0.6, "largest_d_with_pump_and_harmonic_polarised_alike_pm_per_V": 0.82, "light_polarised_for_that_d": "at θ = 55° from z and φ = 0° from x", "d_pm_per_V": {"d31": 0.71}, "refractive_indices_for_light_polarised": {"across c": 2.204, "along c": 2.166}, "miller_ratio_pm_per_V": 0.011}, "ground_state": {"method": "r²SCAN", "program": "dft", "energy_above_hull_meV_per_atom": 90, "magnetic_order": "none"}, "run_times": {"this_property": ["r²SCAN DFPT Raman tensors and χ⁽²⁾ with their ground state (13 atoms, 72 k-points, further k-points of its own for the field's response): 2.9 min on 16 vCPUs (Intel Xeon)."]}}